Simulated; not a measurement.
{"formula": "Y8GeAs3Se4", "space_group": "R-3m", "property": "Bader charges", "method": {"name": "r²SCAN, with Bader's analysis of the density", "program": "our DFT code", "known_error": "In our tests on over 100 crystals, our DFT code's and VASP's mean charges of an element differed by 0.01 e in the median, and by about 0.3 e at most, in perchlorates, where our DFT code's match a calculation with all the electrons."}, "notes": ["A Bader charge is not an oxidation state: in a salt it's usually smaller, and in an alloy it also counts how the atoms share the space.", "Our own script averages the atoms' charges, and gives any maximum of the density on a bond between two like atoms of a non-metal or metalloid to those atoms.", "Electrons between the atoms, as in an electride, count as an atom's unless the density has a maximum there."], "values": {"mean_charges_e": {"Y": 1.77, "Ge": -2.16, "As": -1.96, "Se": -1.53}, "mean_basin_volumes_Å3": {"Y": 15.9, "Ge": 33.9, "As": 33.3, "Se": 32.8}}, "structure": {"cell": {"a": 8.211, "c": 20.162}, "sites": [["Y", "6c", 0, 0, 0.2542], ["Y", "18h", 0.1652, 0.8348, 0.0789], ["Ge", "3a", 0, 0, 0], ["As", "9e", 0.5, 0, 0], ["Se", "3b", 0, 0, 0.5], ["Se", "9d", 0.5, 0, 0.5]], "relaxed_in": "r²SCAN", "starting_structure": "a calculated one from the Alexandria database"}, "ground_state": {"method": "r²SCAN", "program": "our DFT code", "energy_above_hull_meV_per_atom": 0, "magnetic_order": "none"}, "run_times": {"this_property": ["Our DFT code, r²SCAN single point with Bader charges (16 atoms, 8×8×8 k-mesh): 28 s on 16 vCPUs (AMD EPYC)."]}}